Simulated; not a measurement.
{"formula": "Mn14FeGa", "space_group": "Cmmm", "property": "electric field gradients and quadrupole couplings", "method": {"name": "r²SCAN", "program": "dft", "known_error": "In our tests on 74 crystals, none a known magnet or with a U, 83 quadrupole couplings lay typically 10% from the measured ones, but small ones can be far off, and in four salts with nearly degenerate d orbitals Fe's Mössbauer splittings were mostly 1.6 to 3 times too large."}, "notes": ["The gradients are for atoms at rest. Vzz is the tensor's principal value of largest size. A coupling is the size of eQVzz/h, for the isotope's tabulated quadrupole moment Q (Stone, IAEA, INDC(NDS)-0833, 2021). A site's number counts its element's sites in the structure's order.", "The gradients are those of the magnetic state, whose order, uneven filling of the orbitals or slight distortion can give a site a gradient or an asymmetry that the structure's symmetry forbids. Where it makes a site's atoms differ, the largest is given. An NQR line leaves out the hyperfine field of that order, which would split it.", "The remaining notes are on the crystal's structure and ground state.", "r²SCAN puts the magnetic metals Cr, Fe and Co too low in energy beside many of their compounds, so one that has been made can seem unstable, most of all where that element is among its competing phases.", "r²SCAN can give a metal moments that are too large, or that the real one lacks, and can choose the wrong order.", "r²SCAN's large moments on Mn made several metals' volumes over 5% too large in our tests."], "caution": "Some of these results are doubtful; see the notes after them.", "structure": {"cell": {"a": 6.116, "b": 8.653, "c": 8.624}, "sites": [["Mn", "2a", 0, 0, 0], ["Mn", "2b", 0.5, 0, 0], ["Mn", "4e", 0.25, 0.25, 0], ["Mn", "4f", 0.25, 0.25, 0.5], ["Mn", "8n", 0, 0.2529, 0.2556], ["Mn", "8o", 0.2541, 0, 0.2564], ["Fe", "2c", 0.5, 0, 0.5], ["Ga", "2d", 0, 0, 0.5]], "relaxed_in": "r²SCAN", "starting_structure": "a calculated one from the Alexandria database"}, "values": {"sites": {"Mn1": {"Vzz_1e21_V_per_m2": 0.66, "asymmetry": 0.1, "isotope": "55Mn", "quadrupole_coupling_size_MHz": 5.25, "highest_NQR_line_MHz": 1.57}, "Mn2": {"Vzz_1e21_V_per_m2": -0.36, "asymmetry": 0.11, "isotope": "55Mn", "quadrupole_coupling_size_MHz": 2.9, "highest_NQR_line_MHz": 0.867}, "Mn3": {"Vzz_1e21_V_per_m2": 0.67, "asymmetry": 0.07, "isotope": "55Mn", "quadrupole_coupling_size_MHz": 5.32, "highest_NQR_line_MHz": 1.59}, "Mn4": {"Vzz_1e21_V_per_m2": -4.24, "asymmetry": 0.18, "isotope": "55Mn", "quadrupole_coupling_size_MHz": 33.9, "highest_NQR_line_MHz": 10.1}, "Mn5": {"Vzz_1e21_V_per_m2": -1.08, "asymmetry": 0.85, "isotope": "55Mn", "quadrupole_coupling_size_MHz": 8.58, "highest_NQR_line_MHz": 2.33}, "Mn6": {"Vzz_1e21_V_per_m2": -2.32, "asymmetry": 0.53, "isotope": "55Mn", "quadrupole_coupling_size_MHz": 18.5, "highest_NQR_line_MHz": 5.29}, "Fe": {"Vzz_1e21_V_per_m2": 1.16, "asymmetry": 0.23}, "Ga": {"Vzz_1e21_V_per_m2": 0.95, "asymmetry": 0.01, "Vzz_axis": "along b", "isotope": "69Ga", "quadrupole_coupling_size_MHz": 3.94, "highest_NQR_line_MHz": 1.97}}}, "ground_state": {"method": "r²SCAN", "program": "dft", "energy_above_hull_meV_per_atom": 31, "magnetic_order": "ferrimagnetic"}, "notes_on_the_results": {"notes": ["By Löwdin's projections, Ga's p orbital along the axis of Vzz holds 1.07 electrons, and the two across it 1.09 each on average. These counts move charge from anions to cations, so they compare only between sites with like neighbours, and to about 0.03 electron. In our tests an imbalance of under 0.2 electron followed the gradient poorly.", "At Mn1, Mn2, Mn3, Mn4, Mn5, Mn6 and Fe, a coarser mesh of k-points may change the gradient by up to a quarter, or by 0.04 × 10²¹ V/m² where it is small.", "Where the asymmetry is near 1, Vzz's sign and axis say little.", "The remaining notes are on the crystal's structure and ground state.", "The crystal's relaxation began in space group Amm2 with 16 atoms in the primitive cell, and ended within 0.03 Å of the higher symmetry of space group Cmmm."]}, "run_times": {"this_property": ["r²SCAN single point with electric field gradients, 2 runs (16 atoms, spin-polarised): 84 s (384 k-points) and 3.1 min (864 k-points) on 16 vCPUs (AMD EPYC).", "r²SCAN single point (16 atoms, 960 k-points, spin-polarised): 3.9 min on 16 vCPUs (AMD EPYC).", "Together these used 2.2 vCPU-hours."]}}